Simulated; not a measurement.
{"formula": "NiAsF", "space_group": "P2_1", "property": "altermagnetism and spin splitting", "method": {"name": "r²SCAN", "program": "dft", "known_error": "Its classing of a given order agreed with a second analysis for all 137 antiferromagnets in our tests, so it is as sure as the calculated order and structure."}, "notes": ["The remaining notes are on the crystal's structure and ground state.", "r²SCAN can choose the wrong magnetic order, or give one to a crystal that really has none."], "caution": "Some of these results are doubtful; see the notes after them.", "structure": {"cell": {"a": 3.45, "b": 4.258, "c": 5.874, "beta": 93.43}, "sites": [["Ni", "2a", 0.2276, 0, 0.2961], ["As", "2a", 0.298, 0.6989, 0.9624], ["F", "2a", 0.2489, 0.3189, 0.5391]], "relaxed_in": "r²SCAN", "starting_structure": "a calculated one from the Open Quantum Materials Database"}, "values": {"is_altermagnet": false, "largest_spin_moment_within_a_sphere_μB": 1.15, "best_other_order_less_best_altermagnet_meV_per_magnetic_atom": null}, "ground_state": {"method": "r²SCAN", "program": "dft", "energy_above_hull_meV_per_atom": 349, "magnetic_order": "antiferromagnetic"}, "notes_on_the_results": {"notes": ["In the calculated order, spins are opposed in all of the Ni–Ni pairs at 3.45 Å and in half at 3.64 Å. The real crystal's pattern can be another.", "It isn't an altermagnet, since a translation takes one spin's atoms to the other's, which makes the two spins' bands the same at every k-point. Of the orders that were searched, the best altermagnet lies within 1 meV per Ni of it, which is too close to rank. That compares the best order of each sort on the structure and k-points of the search's rougher runs, and so leaves out what each gains by relaxing.", "The remaining notes are on the crystal's structure and ground state.", "The crystal's relaxation began in space group Pmn2_1 with 6 atoms in the primitive cell, and didn't keep that symmetry.", "Against the structure on which the magnetic orders were first compared, the lowest one's relaxation strains the crystal by up to 5.2% and shifts atoms by up to 0.16 Å.", "Without a U, the gap in r²SCAN of a compound with moments on an open d shell can be several times too narrow."]}}